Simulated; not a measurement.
{"formula": "LaCu2Al", "space_group": "R-3m", "property": "orbital make-up of the electronic states", "method": {"name": "r²SCAN, with Löwdin's projections of the states", "program": "our DFT code", "known_error": "In our tests on 61 crystals, our DFT code and VASP agreed within 0.05 eV on a centre and 1 point on a share nine times in ten, but another choice of orbitals often changes a share by 10 to 60% of itself, and typically moves a centre by 0.1 eV, or by 0.3 for an early metal's d and 0.7 for a metal's p."}, "notes": ["Our DFT code projects the states on free atoms' orbitals, made orthogonal by Löwdin's method, and our own script averages over energy, so counts and shares are approximate.", "A shell's centre is the mean energy of the middle 80% of its filled states, over all its element's atoms, and its marks are the means around their 10% and 90% points. Its count includes its share of the bonds, so a formally empty shell has one too.", "Energies are from the Fermi level, and states are counted down to −12 eV, or −17 for La 5d and Al 3p. A shell may have gaps between its marks, so its centre is a mean and needn't be a level. Weight in a distant band can pull a mark far out, and the centre too.", "Densities of states are of both spins, and are converged to about 5%, except beside narrow peaks and in dips. Those at the Fermi level are averaged over about 0.1 eV, so beside a steep edge they take in its tail.", "The rest of the states lies in shells that aren't named, such as most elements' outer s, or in no orbital, as between the atoms. Most metals' empty p shells aren't projected on, so their neighbours' counts and shares take in part of that weight.", "The d shell of La is wide enough to take in part of the neighbours' states, so its weight in the filled states and at the Fermi level can be too high.", "The f shell of La is empty in the free atom, so its count is mixed in from other states, and its weight in the filled states and at the Fermi level depends much on the projection."], "structure": {"cell": {"a": 4.267, "c": 15.102}, "sites": [["La", "3a", 0, 0, 0], ["Cu", "6c", 0, 0, 0.1959], ["Al", "3b", 0, 0, 0.5]], "relaxed_in": "r²SCAN", "starting_structure": "a calculated one from the Alexandria database"}, "values": {"filled_shells": {"La 5d": {"electrons_per_atom": 2.2, "centre_eV": -2.09, "lower_mark_eV": -5.6, "upper_mark_eV": -0.2}, "La 4f": {"electrons_per_atom": 0.1, "centre_eV": -1.87, "lower_mark_eV": -4.4, "upper_mark_eV": -0.2}, "Cu 3d": {"electrons_per_atom": 9.7, "centre_eV": -3.48, "lower_mark_eV": -4.3, "upper_mark_eV": -2.7}, "Al 3p": {"electrons_per_atom": 2.7, "centre_eV": -2.52, "lower_mark_eV": -5.4, "upper_mark_eV": -0.4}}, "states_at_the_fermi_level_per_eV_per_atom": 0.67, "mean_states_per_eV_per_atom_in_ranges_from_the_fermi_level": {"−1.5 to 0 eV": 0.52, "−0.3 to 0 eV": 0.53, "0 to 0.3 eV": 0.85, "0 to 1.5 eV": 0.63}, "shares_at_the_fermi_level_percent": {"La 5d": 50, "Al 3p": 26, "Cu 3d": 8, "La 4f": 3, "the rest": 13}, "states_at_the_fermi_level_per_eV_per_atom_of_its_element": {"La 5d": 1.35, "La 4f": 0.088, "Cu 3d": 0.1, "Al 3p": 0.69}}, "ground_state": {"method": "r²SCAN", "program": "our DFT code", "energy_above_hull_meV_per_atom": 6, "magnetic_order": "none"}, "notes_on_the_results": {"notes": ["Within 1.5 eV of the Fermi level the density of states, per eV and atom and averaged over about 0.1 eV, is highest (0.91) at +0.95 eV. It stays above half of that from +0.58 to +1.23 eV. Within 1.5 eV of the Fermi level it is lowest (0.28) at the upper end of that range."]}, "run_times": {"this_property": ["Our DFT code, r²SCAN single point with density of states (4 atoms, 10×10×10 k-mesh, 18×18×18 k-mesh for the density of states): 33 s on 4 vCPUs (AMD EPYC)."]}}